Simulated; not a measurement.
{"formula": "ScCo2B6", "space_group": "Immm", "property": "relaxed structure and formation energy", "method": {"name": "r²SCAN", "program": "dft", "known_error": "On alloys and other crystals with few anions or none in our tests, it missed measured formation enthalpies by 0.05 eV per atom and volumes by 1.5% on average. Its competing phases and elements may have used any of our builds. Put on one zero, their energies agreed within 0.13 meV per atom in nine of ten, but about one magnetic run in fifty ended in another state."}, "notes": ["A learned potential took the relaxation's first steps, and DFT finished it. No distortion of lower symmetry was looked for, except any that an order of spins or orbitals brings, so the crystal may be unstable against one.", "The hull is built from a list of measured and predicted phases of these elements, in the same method. Most of those were relaxed by a learned potential and then loosely by DFT, which in a few left the potential's cell as it was.", "In our tests the cohesive energies of 22 transition metals missed by 0.4 eV per atom on average, and a compound carries its elements' errors in proportion.", "The states at the Fermi level are averaged over about 0.1 eV.", "A label such as B1 counts that element's sites, in the structure's order.", "The formation energy is relative to hcp Sc (ferromagnetic in r²SCAN, unlike the real metal; the moments lower that metal by about 40 meV per Sc atom), ferromagnetic fcc Co (lower in r²SCAN than its usual form) and α-rhombohedral B.", "Our list of phases has no other structure of this formula, so none was compared.", "r²SCAN puts the magnetic metals Cr, Fe and Co too low in energy beside many of their compounds, so one that has been made can seem unstable, most of all where that element is among its competing phases. In our tests, the formation energies of CoSb, Co₂P, Zr₂Co, HfCo₂, FeGe, FeSi and Cr₃Si lay about 0.1 to 0.2 eV per atom above measured ones, but those of Pt's alloys with Cr or Fe (CrPt₃, FePt, FePt₃ and Fe₃Pt) lay about as far below."], "structure": {"cell": {"a": 3.07, "b": 5.84, "c": 8.364}, "sites": [["Sc", "2a", 0, 0, 0], ["Co", "4j", 0.5, 0, 0.3484], ["B", "4h", 0, 0.1568, 0.5], ["B", "8l", 0, 0.2433, 0.3072]], "relaxed_in": "r²SCAN", "before_relaxation": {"source": "a calculated one from the Alexandria database", "space_group": "Immm", "cell": {"a": 3.095, "b": 5.803, "c": 8.455}, "sites": [["Sc", "2a", 0, 0, 0], ["Co", "4j", 0.5, 0, 0.3497], ["B", "4h", 0, 0.158, 0.5], ["B", "8l", 0, 0.2444, 0.3078]]}}, "values": {"formation_energy_eV_per_atom": -0.417, "energy_above_hull_meV_per_atom": 80, "cohesive_energy_eV_per_atom": 6.04, "band_gap_eV": 0.0, "states_at_fermi_level_per_eV_per_atom": 0.3, "unenhanced_sommerfeld_coefficient_mJ_per_K2_per_mol_of_atoms": 0.71, "density_g_per_cm3": 5.04, "volume_Å3_per_atom": 8.33, "magnetic_order": "none", "dimensions_of_bonding": 3, "is_polar": false, "nearest_neighbours_Å": {"B–B": 1.69, "Co–B": 1.99, "Sc–B": 2.52}, "neighbours": {"Sc": "16 B (4 at 2.52, 8 at 2.68 and 4 at 2.94 Å), 2 Sc at 3.07 Å and 4 Co at 3.18 Å", "Co": "10 B (2 at 1.99, 4 at 2.12 and 4 at 2.19 Å), 1 Co at 2.54 Å and 2 Sc at 3.18 Å [2 more Co at 3.07 Å]", "B1": "3 B (2 at 1.69 and 1 at 1.83 Å), 4 Co at 2.19 Å and 2 Sc at 2.52 Å", "B2": "3 B (1 at 1.69 and 2 at 1.81 Å), 3 Co (1 at 1.99 and 2 at 2.12 Å) and 3 Sc (2 at 2.68 and 1 at 2.94 Å)"}, "lowest_mixture_of_other_formulas": [{"formula": "ScCoB4", "space_group": "Pbam", "share_of_atoms": 0.667, "formation_energy_eV_per_atom": -0.651, "structure_is_from": "the Materials Project"}, {"formula": "CoB", "space_group": "Pnma", "share_of_atoms": 0.222, "formation_energy_eV_per_atom": -0.287, "structure_is_from": "the Materials Project"}, {"formula": "B", "share_of_atoms": 0.111}], "energy_above_that_mixture_meV_per_atom": 80}, "notes_on_the_results": {"notes": ["No lower state came from starting with parallel or opposed spins. The first, coarse run had moments, which died in the relaxation."]}, "run_times": {"relaxation_and_ground_state": ["The learned potential PET-OMat, first guess at the structure, which DFT may not use (9 atoms): 9 s on 4 vCPUs (AMD EPYC).", "r²SCAN single point, 8 runs (9 atoms): from 8 s (432 k-points, light settings) to 22 s (432 k-points, spin-polarised, light settings) on 4 vCPUs (Intel Xeon), summing to 1.9 min.", "r²SCAN single point, 4 runs (18 atoms, spin-polarised, light settings): from 10 s (216 k-points) to 22 s (288 k-points) on 16 vCPUs (Intel Xeon), summing to 66 s.", "r²SCAN relaxation, 2 runs (9 atoms, 576 k-points, spin-polarised, 6 steps): 7 to 16 s each on 16 vCPUs (Intel Xeon).", "r²SCAN single point with band energies (9 atoms, 640 k-points, bands at 476 k-points): 8 s on 16 vCPUs (Intel Xeon).", "Together these used 34 vCPU-minutes."]}}